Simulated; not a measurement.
{"formula": "YRuPdSi2", "space_group": "I-4m2", "property": "Bader charges", "method": {"name": "r²SCAN, with Bader's analysis of the density", "program": "our DFT code", "known_error": "In our tests on over 100 crystals, our DFT code's and VASP's mean charges of an element differed by 0.01 e in the median, and by about 0.3 e at most, in perchlorates, where our DFT code's match a calculation with all the electrons."}, "notes": ["A Bader charge is not an oxidation state: in a salt it's usually smaller, and in an alloy it also counts how the atoms share the space.", "Our own script averages the atoms' charges, and gives any maximum of the density on a bond between two like atoms of a non-metal or metalloid to those atoms.", "Electrons between the atoms, as in an electride, count as an atom's unless the density has a maximum there."], "values": {"mean_charges_e": {"Y": 1.76, "Ru": -0.95, "Pd": -0.96, "Si": 0.07}, "mean_basin_volumes_Å3": {"Y": 14.8, "Ru": 19.3, "Pd": 18.6, "Si": 15.0}}, "structure": {"cell": {"a": 4.058, "c": 10.036}, "sites": [["Y", "2a", 0, 0, 0], ["Ru", "2c", 0, 0.5, 0.25], ["Pd", "2d", 0, 0.5, 0.75], ["Si", "4e", 0, 0, 0.3789]], "relaxed_in": "r²SCAN", "starting_structure": "a calculated one from the Open Quantum Materials Database"}, "ground_state": {"method": "r²SCAN", "program": "our DFT code", "energy_above_hull_meV_per_atom": 13, "magnetic_order": "none"}, "run_times": {"this_property": ["Our DFT code, r²SCAN single point with Bader charges (5 atoms, 1,125 k-points): 24 s on 4 vCPUs (Intel Xeon)."]}}